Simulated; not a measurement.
{"material": "amorphous Ba₂La₂O₅ on GaN", "family": "amorphous insulators on GaN and silicon carbide", "design": {"channel": "GaN", "host": "Ba", "guest": "La", "share": 0.5, "nitrogen": 0}, "what": "one cell of amorphous Ba₂La₂O₅", "formula": "Ba20La20O50", "method": "Quenched from the melt with the learned potential PET-MAD, which also gave the vibrations, and relaxed with its cell in r²SCAN (our DFT code). The gap with vibrations is from one snapshot, so its difference from the gap at rest is noisy. A gap is at Γ. It passes over one filled level for every 20 anions, and up to as many empty ones that are spread over fewer than ten atoms. The optical permittivity is from r²SCAN in VASP.", "check_against_measurements": {"summary": "Barriers for holes were compared with 18 photoemission values from three groups, mostly of simple oxides on GaN. A change of insulator within one group's values was 0.63 eV off, against 1.03 eV for predicting no change, but among the metal oxides alone it was hardly better than predicting no change. Barriers for electrons failed the same check (1.6 eV off, no better than no change), and oxynitrides, the interface's own dipole and the other properties are unchecked.", "properties": {"barrier for holes": {"bar": "missed, with an error in a change of 0.63 eV, where 0.5 was allowed and predicting no change gives 1.03", "least_change_taken_as_resolved": "0.65 eV"}}, "failed": {"barrier for electrons": "an error in a change of 1.63 eV, against a bar of 0.50 and 1.60 for predicting no change"}}, "known_limit": "Against 12 measured cases on GaN and SiC, ten of this method's conduction edges were within about 0.8 eV, as often high as low. MgO's was about 3 eV too low, and that of an oxide of Al and Ti 1.5 eV too high. So a change in the barrier for electrons between insulators was no better than predicting none.", "caveats": ["By our own rule, a cell is partly crystallised if its cations' strongest Bragg peak is over half a perfect crystal's. Glassy ones have 0.15 to 0.4 of it, and some lie between.", "The hybrid's gaps of these glasses can miss those of real films by about 2 eV either way. Silica's is 9.9 eV against a measured 8.9 (Afanas'ev and Stesmans, 2000), and MgO's barriers on GaN are 2.3 eV for holes and 0.1 for electrons, against a measured 1.2 and 2.8 (Supardan and colleagues, 2019)."], "quench_ps": 14.1, "partly_crystallised": false, "density_g_cm3": 5.366, "optical_permittivity_zz": 3.774, "gap_ev": {"r2scan": 2.528, "hse06": 3.372, "dielectric_dependent_pbe0": 4.218, "dielectric_dependent_pbe0_with_vibrations": 3.977}, "cations": {"Ba": {"anions_around": 5.1, "median_bond_angstrom": 2.693}, "La": {"anions_around": 5.9, "median_bond_angstrom": 2.432}}, "largest_force_left_ev_angstrom": 0.032, "structure_from_learned_potential": {"lattice_angstrom": [[12.701, 0.0, 0.0], [0.0, 12.701, 0.0], [0.0, 0.0, 12.701]], "sites_fractional": [["Ba", 0.9325, 0.0697, 0.5183], ["La", 0.4987, 0.3795, 0.0999], ["La", 0.8947, 0.7581, 0.7513], ["Ba", 0.036, 0.1866, 0.8682], ["La", 0.6323, 0.0603, 0.4326], ["Ba", 0.6921, 0.3217, 0.8987], ["La", 0.0109, 0.7768, 0.4856], ["La", 0.4534, 0.6355, 0.9752], ["O", 0.7591, 0.1884, 0.4586], ["Ba", 0.3268, 0.0615, 0.6727], ["O", 0.6523, 0.9963, 0.2612], ["O", 0.8355, 0.4232, 0.9968], ["Ba", 0.2229, 0.9489, 0.4311], ["La", 0.9575, 0.5907, 0.2803], ["O", 0.4214, 0.3233, 0.2535], ["O", 0.7332, 0.8548, 0.7942], ["O", 0.2776, 0.5332, 0.6488], ["Ba", 0.2283, 0.6691, 0.783], ["O", 0.0637, 0.3483, 0.9866], ["La", 0.5128, 0.1108, 0.9407], ["Ba", 0.363, 0.3808, 0.7968], ["O", 0.069, 0.7674, 0.6772], ["Ba", 0.5317, 0.8626, 0.7355], ["O", 0.4661, 0.286, 0.9359], ["O", 0.887, 0.8785, 0.5915], ["La", 0.4637, 0.808, 0.4591], ["La", 0.7416, 0.3223, 0.307], ["O", 0.0199, 0.9447, 0.3855], ["Ba", 0.4389, 0.1307, 0.2414], ["La", 0.4537, 0.5813, 0.6244], ["O", 0.5143, 0.4152, 0.6667], ["Ba", 0.6701, 0.5807, 0.7691], ["O", 0.4893, 0.1655, 0.4528], ["Ba", 0.6639, 0.2836, 0.6244], ["O", 0.8143, 0.6505, 0.8998], ["O", 0.9419, 0.8638, 0.8975], ["La", 0.0604, 0.9491, 0.7318], ["La", 0.7306, 0.7796, 0.5255], ["O", 0.1681, 0.0344, 0.8492], ["La", 0.7607, 0.8087, 0.2473], ["O", 0.3936, 0.0402, 0.0686], ["O", 0.6623, 0.9876, 0.9778], ["O", 0.3193, 0.5268, 0.9126], ["O", 0.5823, 0.7071, 0.5965], ["O", 0.6537, 0.4374, 0.1867], ["O", 0.1802, 0.7575, 0.4134], ["O", 0.8443, 0.9212, 0.1257], ["O", 0.4592, 0.6758, 0.789], ["O", 0.6462, 0.7316, 0.0969], ["O", 0.4149, 0.5552, 0.1378], ["La", 0.7388, 0.5597, 0.0689], ["Ba", 0.5095, 0.8801, 0.152], ["O", 0.3651, 0.7917, 0.0288], ["La", 0.9283, 0.314, 0.1], ["O", 0.413, 0.6158, 0.4439], ["O", 0.6613, 0.4165, 0.433], ["O", 0.8136, 0.6465, 0.6324], ["La", 0.2784, 0.9439, 0.9744], ["La", 0.7807, 0.0422, 0.8249], ["O", 0.6208, 0.7612, 0.3561], ["O", 0.5995, 0.5078, 0.9609], ["Ba", 0.2603, 0.744, 0.2143], ["O", 0.6142, 0.923, 0.5401], ["O", 0.8579, 0.7314, 0.379], ["O", 0.4077, 0.9973, 0.8401], ["O", 0.139, 0.8748, 0.0994], ["O", 0.5949, 0.2002, 0.1118], ["O", 0.8514, 0.1718, 0.9655], ["O", 0.3684, 0.8963, 0.5857], ["O", 0.8853, 0.4243, 0.2533], ["Ba", 0.4604, 0.3547, 0.4416], ["Ba", 0.0092, 0.0018, 0.2024], ["O", 0.9294, 0.0847, 0.7303], ["O", 0.0992, 0.6265, 0.1736], ["O", 0.8696, 0.1832, 0.2133], ["Ba", 0.8474, 0.4858, 0.5373], ["Ba", 0.2113, 0.5685, 0.4652], ["Ba", 0.5489, 0.5804, 0.2975], ["La", 0.7616, 0.8245, 0.976], ["Ba", 0.9505, 0.4881, 0.8548], ["O", 0.3909, 0.8921, 0.3145], ["O", 0.011, 0.5773, 0.4546], ["O", 0.8675, 0.6859, 0.1425], ["O", 0.0824, 0.6266, 0.9225], ["Ba", 0.1959, 0.4908, 0.0551], ["O", 0.1383, 0.03, 0.5969], ["O", 0.787, 0.4097, 0.7263], ["La", 0.7419, 0.086, 0.1204], ["La", 0.0186, 0.748, 0.0352], ["O", 0.6465, 0.1496, 0.7876]]}, "structure_after_r2scan": {"lattice_angstrom": [[12.326, -0.071, -0.351], [-0.071, 12.802, 0.277], [-0.351, 0.277, 12.421]], "sites_fractional": [["Ba", 0.94, 0.1008, 0.4179], ["La", 0.5095, 0.3787, 0.0868], ["La", 0.9347, 0.7774, 0.8121], ["Ba", 0.0291, 0.1976, 0.8474], ["La", 0.6114, 0.0472, 0.4194], ["Ba", 0.6948, 0.324, 0.8929], ["La", 0.0006, 0.7118, 0.5468], ["La", 0.4655, 0.6351, 0.9896], ["O", 0.7422, 0.1746, 0.4372], ["Ba", 0.3597, 0.0487, 0.603], ["O", 0.5781, 0.0699, 0.2311], ["O", 0.8486, 0.4325, 0.9878], ["Ba", 0.1777, 0.9022, 0.4086], ["La", 0.9721, 0.5788, 0.3111], ["O", 0.3802, 0.3197, 0.214], ["O", 0.7464, 0.8549, 0.7806], ["O", 0.281, 0.5382, 0.6618], ["Ba", 0.251, 0.7012, 0.7683], ["O", 0.0766, 0.3383, 0.9898], ["La", 0.4994, 0.1008, 0.9177], ["Ba", 0.3542, 0.3798, 0.8032], ["O", 0.0818, 0.8076, 0.6908], ["Ba", 0.5123, 0.8533, 0.7704], ["O", 0.4825, 0.2759, 0.9337], ["O", 0.9101, 0.8876, 0.5239], ["La", 0.465, 0.8026, 0.4779], ["La", 0.7354, 0.3254, 0.2984], ["O", 0.0047, 0.9534, 0.3054], ["Ba", 0.3764, 0.1192, 0.2352], ["La", 0.4684, 0.5621, 0.6209], ["O", 0.4818, 0.3828, 0.6367], ["Ba", 0.6946, 0.6016, 0.7954], ["O", 0.4611, 0.152, 0.4422], ["Ba", 0.6661, 0.2697, 0.6147], ["O", 0.838, 0.6658, 0.9402], ["O", 0.9288, 0.8772, 0.9673], ["La", 0.0507, 0.9865, 0.6679], ["La", 0.7359, 0.8207, 0.5778], ["O", 0.1244, 0.0305, 0.8408], ["La", 0.8479, 0.8403, 0.3166], ["O", 0.3829, 0.0251, 0.0544], ["O", 0.6479, 0.9861, 0.9792], ["O", 0.3632, 0.4789, 0.9692], ["O", 0.6177, 0.6782, 0.5731], ["O", 0.6313, 0.4657, 0.2105], ["O", 0.1232, 0.7053, 0.406], ["O", 0.8017, 0.9337, 0.1569], ["O", 0.4853, 0.6483, 0.7842], ["O", 0.6267, 0.7116, 0.0929], ["O", 0.4081, 0.611, 0.1664], ["La", 0.7578, 0.5509, 0.0904], ["Ba", 0.5189, 0.8899, 0.163], ["O", 0.3707, 0.7917, 0.9303], ["La", 0.93, 0.3099, 0.0974], ["O", 0.4041, 0.619, 0.4423], ["O", 0.6508, 0.4015, 0.4393], ["O", 0.8646, 0.6728, 0.6752], ["La", 0.2614, 0.9337, 0.9477], ["La", 0.7789, 0.0369, 0.8295], ["O", 0.6682, 0.8648, 0.3828], ["O", 0.6134, 0.505, 0.9709], ["Ba", 0.2698, 0.719, 0.2403], ["O", 0.5754, 0.9328, 0.5762], ["O", 0.8525, 0.6823, 0.4176], ["O", 0.3857, 0.0143, 0.8068], ["O", 0.1571, 0.8493, 0.0934], ["O", 0.6823, 0.2781, 0.1137], ["O", 0.8661, 0.1596, 0.9723], ["O", 0.3505, 0.8434, 0.6004], ["O", 0.8766, 0.4352, 0.2344], ["Ba", 0.4539, 0.3489, 0.4166], ["Ba", 0.0046, 0.0002, 0.107], ["O", 0.908, 0.0933, 0.712], ["O", 0.11, 0.5871, 0.1855], ["O", 0.8827, 0.1791, 0.2283], ["Ba", 0.7937, 0.5201, 0.5421], ["Ba", 0.2088, 0.5291, 0.4784], ["Ba", 0.5703, 0.6148, 0.3036], ["La", 0.7559, 0.8237, 0.0177], ["Ba", 0.9655, 0.4925, 0.8449], ["O", 0.383, 0.8883, 0.3267], ["O", 0.0048, 0.5247, 0.4992], ["O", 0.8847, 0.7017, 0.1798], ["O", 0.0742, 0.6601, 0.8907], ["Ba", 0.2286, 0.4435, 0.1055], ["O", 0.1487, 0.0546, 0.5346], ["O", 0.7767, 0.4233, 0.7278], ["La", 0.7312, 0.102, 0.1247], ["La", 0.0332, 0.7149, 0.0593], ["O", 0.6412, 0.1447, 0.7889]]}, "run_times": ["r²SCAN and HSE06 on the channel's crystal in our DFT code (4 atoms): 11 s on 16 vCPUs (Intel Xeon).", "melt, quench and vibrations of the glass with PET-MAD, 6 runs (90 atoms): 2,168 to 2,321 s each on 4 vCPUs (AMD EPYC).", "r²SCAN relaxation of the glass in our DFT code, 6 runs (90 atoms): 273 to 904 s each on 16 vCPUs (AMD EPYC, Intel Xeon).", "levels of the glass in our DFT code, once with HSE06 and twice with dielectric-dependent PBE0, 6 runs (90 atoms): 292 to 607 s each on 16 vCPUs (AMD EPYC, Intel Xeon).", "melt and quench of the insulator on the channel with PET-MAD, 10 runs (267 atoms): 807 to 1,455 s each on 16 vCPUs (AMD EPYC).", "r²SCAN relaxation of the stack in our DFT code, 10 runs (357 atoms): 957 to 1,558 s each on 16 vCPUs (Intel Xeon)."]}